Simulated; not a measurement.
{"formula": "Sr3Bi9Ta7SiO36", "space_group": "P1", "property": "relaxed structure and formation energy", "method": {"name": "r²SCAN", "program": "dft", "known_error": "On oxides and halides in our tests, it missed measured formation enthalpies by 0.07 eV per atom and volumes by 1% on average. Its competing phases and elements may have used any of our builds. Put on one zero, their energies agreed within 0.13 meV per atom in nine of ten, but about one magnetic run in fifty ended in another state."}, "notes": ["The values with spin–orbit coupling rest on a further run, with no atom moved. All the others leave it out. In our tests on four compounds of Pb, formation energies lay 0.12 eV per atom below measured enthalpies on average without the coupling, and 0.03 below with it.", "The hull is built from a list of measured and predicted phases of these elements, in the same method. Most of those were relaxed by a learned potential and then loosely by DFT, which in a few left the potential's cell as it was.", "In our tests the cohesive energies of 22 transition metals missed by 0.4 eV per atom on average, and a compound carries its elements' errors in proportion.", "Without spin–orbit coupling, which lowers free atoms of Tl, Pb, Bi and Po, the cohesive energy is too high.", "A label such as Sr1 counts that element's sites, in the structure's order.", "The relaxed crystal is itself among the listed phases, one from the Materials Project."], "caution": "Some of these results are doubtful; see the notes after them.", "structure": {"cell": {"a": 5.481, "b": 5.503, "c": 25.089, "alpha": 90.29, "beta": 90.45, "gamma": 90.11}, "sites": [["Sr", "1a", -0.0037, -0.0085, -0.0019], ["Sr", "1a", 0.0118, 0.4918, 0.5055], ["Sr", "1a", 0.5123, -0.0073, 0.5056], ["Bi", "1a", 0.0452, 0.5647, 0.7095], ["Bi", "1a", 0.0345, 0.5692, 0.3066], ["Bi", "1a", 0.4637, 0.5352, 0.9903], ["Bi", "1a", 0.5052, 0.0478, 0.713], ["Bi", "1a", 0.4745, 0.0715, 0.307], ["Bi", "1a", 0.5229, 0.5527, 0.2057], ["Bi", "1a", 0.5555, 0.5663, 0.8109], ["Bi", "1a", 0.9765, 0.0515, 0.2055], ["Bi", "1a", 1.0065, 0.0939, 0.8139], ["Ta", "1a", 0.0082, 0.9839, 0.4208], ["Ta", "1a", 0.018, 0.9841, 0.5908], ["Ta", "1a", 0.5011, 1.0045, 0.9166], ["Ta", "1a", 0.5112, 0.4854, 0.5915], ["Ta", "1a", 0.5094, 0.4839, 0.4211], ["Ta", "1a", 0.503, 0.9847, 0.0863], ["Ta", "1a", 0.9935, 0.4804, 0.086], ["Si", "1a", 0.9896, 0.4918, 0.9216], ["O", "1a", 0.0462, 0.4813, 0.993], ["O", "1a", 0.0714, -0.0341, 0.6635], ["O", "1a", 0.075, 0.9641, 0.3456], ["O", "1a", 0.2235, 0.1968, 0.0804], ["O", "1a", 0.2343, 0.2252, 0.9195], ["O", "1a", 0.2309, 0.2494, 0.4343], ["O", "1a", 0.2558, 0.2382, 0.5736], ["O", "1a", 0.2403, 0.2783, 0.2534], ["O", "1a", 0.2618, 0.2825, 0.7602], ["O", "1a", 0.2536, 0.7009, 0.9199], ["O", "1a", 0.2661, 0.7774, 0.2534], ["O", "1a", 0.2865, 0.779, 0.7582], ["O", "1a", 0.2731, 0.7379, 0.5723], ["O", "1a", 0.2883, 0.7496, 0.4345], ["O", "1a", 0.2808, 0.6933, 0.0806], ["O", "1a", 0.4388, 0.463, 0.3457], ["O", "1a", 0.4617, 0.4877, 0.6638], ["O", "1a", 0.466, 0.9419, -0.0007], ["O", "1a", 0.5536, 0.469, 0.5019], ["O", "1a", 0.5517, 0.9817, 0.8438], ["O", "1a", 0.5536, 0.9759, 0.159], ["O", "1a", 0.7186, 0.1825, 0.4172], ["O", "1a", 0.7338, 0.2404, 0.0674], ["O", "1a", 0.7534, 0.2195, 0.5877], ["O", "1a", 0.7502, 0.2431, 0.9318], ["O", "1a", 0.7381, 0.2779, 0.2534], ["O", "1a", 0.7643, 0.2854, 0.7596], ["O", "1a", 0.761, 0.7174, 0.9303], ["O", "1a", 0.7813, 0.7825, 0.7578], ["O", "1a", 0.7691, 0.7766, 0.2534], ["O", "1a", 0.774, 0.7446, 0.0698], ["O", "1a", 0.7764, 0.7191, 0.5859], ["O", "1a", 0.7999, 0.6827, 0.4177], ["O", "1a", 0.9523, 0.4727, 0.1582], ["O", "1a", 0.9575, 0.4639, 0.8542], ["O", "1a", 0.9706, 0.9736, 0.5022]], "relaxed_in": "r²SCAN", "before_relaxation": {"source": "a calculated one from the Materials Project", "space_group": "P1", "cell": {"a": 5.533, "b": 5.558, "c": 25.315, "alpha": 91.21, "beta": 90.5, "gamma": 90.23}, "sites": [["Sr", "1a", 0, 0, 0], ["Sr", "1a", 0.0084, 0.506, 0.5042], ["Sr", "1a", 0.505, 0.0049, 0.5043], ["Bi", "1a", 0.0294, 0.5356, 0.7096], ["Bi", "1a", 0.0427, 0.5606, 0.3056], ["Bi", "1a", 0.4749, 0.5378, 0.9924], ["Bi", "1a", 0.4767, 0.0315, 0.7097], ["Bi", "1a", 0.4784, 0.0652, 0.3062], ["Bi", "1a", 0.5361, 0.537, 0.2055], ["Bi", "1a", 0.5446, 0.5626, 0.809], ["Bi", "1a", 0.9815, 0.0327, 0.2058], ["Bi", "1a", 0.9867, 0.0832, 0.8132], ["Ta", "1a", 0.0057, 0.987, 0.42], ["Ta", "1a", 0.0116, 0.9982, 0.5897], ["Ta", "1a", 0.4985, 0.9994, 0.9187], ["Ta", "1a", 0.5036, 0.4976, 0.5904], ["Ta", "1a", 0.506, 0.4879, 0.4208], ["Ta", "1a", 0.507, 0.9951, 0.0881], ["Ta", "1a", 0.9974, 0.493, 0.0879], ["Si", "1a", 0.9908, 0.4892, 0.9237], ["O", "1a", 0.0545, 0.4768, 0.9948], ["O", "1a", 0.0816, 0.0057, 0.662], ["O", "1a", 0.0836, 0.9658, 0.3457], ["O", "1a", 0.2269, 0.2066, 0.086], ["O", "1a", 0.2321, 0.2153, 0.9196], ["O", "1a", 0.2338, 0.2478, 0.4357], ["O", "1a", 0.2409, 0.2573, 0.5703], ["O", "1a", 0.2528, 0.2764, 0.2517], ["O", "1a", 0.254, 0.2791, 0.76], ["O", "1a", 0.2587, 0.6941, 0.9212], ["O", "1a", 0.2671, 0.7757, 0.2517], ["O", "1a", 0.2686, 0.7739, 0.7581], ["O", "1a", 0.2765, 0.7574, 0.572], ["O", "1a", 0.2791, 0.7477, 0.4343], ["O", "1a", 0.2871, 0.7021, 0.0841], ["O", "1a", 0.4318, 0.4579, 0.3457], ["O", "1a", 0.4435, 0.4927, 0.6623], ["O", "1a", 0.4629, 0.9488, 0.0016], ["O", "1a", 0.5564, 0.4823, 0.5015], ["O", "1a", 0.5657, 0.9702, 0.846], ["O", "1a", 0.5729, 0.9875, 0.1602], ["O", "1a", 0.7228, 0.1928, 0.416], ["O", "1a", 0.735, 0.2536, 0.069], ["O", "1a", 0.7355, 0.2192, 0.5874], ["O", "1a", 0.7448, 0.242, 0.9352], ["O", "1a", 0.7531, 0.2786, 0.255], ["O", "1a", 0.7592, 0.2818, 0.7575], ["O", "1a", 0.7659, 0.7163, 0.9347], ["O", "1a", 0.7677, 0.7764, 0.7554], ["O", "1a", 0.7682, 0.7779, 0.2553], ["O", "1a", 0.7814, 0.7568, 0.0702], ["O", "1a", 0.7823, 0.7193, 0.5893], ["O", "1a", 0.7901, 0.6928, 0.4149], ["O", "1a", 0.9442, 0.4978, 0.1597], ["O", "1a", 0.9477, 0.456, 0.8565], ["O", "1a", 0.9596, 0.9739, 0.5017]]}}, "values": {"formation_energy_eV_per_atom": -2.465, "energy_above_hull_meV_per_atom": 32, "cohesive_energy_eV_per_atom": 5.83, "band_gap_eV": 2.71, "density_g_per_cm3": 8.81, "volume_Å3_per_atom": 13.51, "magnetic_order": "none", "formation_energy_with_spin_orbit_eV_per_atom": -2.387, "band_gap_with_spin_orbit_eV": 2.75, "dimensions_of_bonding": 3, "is_polar": true, "nearest_neighbours_Å": {"Si–O": 1.71, "Ta–O": 1.83, "Bi–O": 2.14, "Sr–O": 2.52}, "neighbours": {"Sr1": "12 O at 2.55 to 3.07 Å [SrO₁₂ cuboctahedron]", "Sr2 and Sr3": "11 O at 2.52 to 2.97 Å [1 more O at 3.20 to 3.21 Å]", "Bi1, Bi2, Bi5, Bi6, Bi7 and Bi8": "6 O at 2.14 to 2.68 Å [more O from 3.12 Å]", "Bi3": "9 O at 2.25 to 2.93 Å [3 more O at 3.21 to 3.27 Å]", "Bi4": "6 O (4 at 2.21 to 2.38 and 2 at 2.71 to 2.73 Å)", "Bi9": "7 O at 2.17 to 3.00 Å [1 more O at 3.14 Å]", "Ta1, Ta2, Ta5 and Ta6": "6 O at 1.84 to 2.24 Å [TaO₆ octahedron, uneven bonds, angles 78 to 102°]", "Ta3": "6 O at 1.85 to 2.16 Å [TaO₆ octahedron, uneven bonds, angles 77 to 101°]", "Ta4 and Ta7": "6 O (5 at 1.83 to 2.01 and 1 at 2.26 to 2.35 Å) [TaO₆ octahedron, uneven bonds, angles 80 to 101°]", "Si": "6 O at 1.71 to 1.99 Å [SiO₆ octahedron, uneven bonds, angles 84 to 97°]", "O1": "1 Si at 1.82 Å, 1 Bi at 2.31 Å, 1 Ta at 2.35 Å and 2 Sr at 2.71 and 2.82 Å", "O2, O3, O16, O17, O20, O21 and O34": "1 Ta at 1.83 to 1.93 Å and 2 Bi at 2.37 to 2.73 Å", "O4, O22 and O33": "2 Ta at 1.93 to 2.02 Å (158 to 164° apart) and 1 Sr at 2.65 to 2.71 Å", "O5": "1 Ta at 1.90 Å, 1 Si at 1.99 Å (Ta–O–Si 172°), 1 Sr at 2.70 Å and 2 Bi at 2.75 and 3.00 Å", "O6, O7, O13 and O14": "2 Ta at 1.93 to 2.04 Å (152 to 158° apart) and 2 Sr at 2.53 to 2.75 Å", "O8, O9, O11, O27 and O29": "4 Bi at 2.17 to 2.57 Å", "O10 and O28": "1 Si at 1.78 to 1.85 Å, 1 Ta at 2.15 to 2.16 Å, 1 Bi at 2.29 to 2.44 Å and 1 Sr at 2.60 to 2.90 Å", "O12, O26 and O30": "4 Bi (3 at 2.14 to 2.30 and 1 at 2.63 to 2.71 Å)", "O15": "2 Ta at 1.97 and 2.02 Å (162° apart), 1 Bi at 2.63 Å and 1 Sr at 3.07 Å", "O18": "2 Ta at 2.11 and 2.20 Å, 1 Bi at 2.25 Å and 2 Sr at 2.59 and 2.92 Å", "O19 and O36": "2 Ta at 2.04 to 2.26 Å (166 to 167° apart) and 4 Sr at 2.52 to 2.97 Å", "O23 and O31": "2 Ta at 1.93 to 2.03 Å (152 to 154° apart), 1 Sr at 2.57 to 2.64 Å and 1 Bi at 2.85 to 2.93 Å", "O24 and O32": "2 Ta at 1.95 to 1.98 Å (170 to 172° apart) and 2 Sr at 2.71 to 2.93 Å", "O25": "1 Si at 1.91 Å, 1 Ta at 1.93 Å (Si–O–Ta 161°), 1 Sr at 2.55 Å and 1 Bi at 2.69 Å", "O35": "1 Si at 1.71 Å and 2 Bi at 2.29 and 2.51 Å"}, "shortest_distances_of_other_pairs_Å": {"Bi–Si": 3.11, "Bi–Ta": 3.19, "Sr–Si": 3.34, "Sr–Ta": 3.39, "Bi–Bi": 3.59, "Sr–Bi": 3.6, "Ta–Si": 3.79, "Ta–Ta": 3.83, "Sr–Sr": 3.87}, "lowest_mixture_of_other_formulas": [{"formula": "SrBi2Ta2O9", "space_group": "Cmc2_1", "share_of_atoms": 0.75, "formation_energy_eV_per_atom": -2.601, "structure_is_from": "the Materials Project"}, {"formula": "Bi4Si3O12", "space_group": "I-43d", "share_of_atoms": 0.113, "formation_energy_eV_per_atom": -2.179, "structure_is_from": "the Materials Project"}, {"formula": "Bi4Ta2O11", "space_group": "P-1", "share_of_atoms": 0.101, "formation_energy_eV_per_atom": -2.099, "structure_is_from": "the Materials Project"}, {"formula": "BiTaO4", "space_group": "Pnna", "share_of_atoms": 0.036, "formation_energy_eV_per_atom": -2.427, "structure_is_from": "the Materials Project"}], "energy_above_that_mixture_meV_per_atom": 32}, "notes_on_the_results": {"notes": ["DFT reaches this structure both by itself and after a learned potential has taken the relaxation's first steps. No distortion of lower symmetry was looked for, except any that an order of spins or orbitals brings, so the crystal may be unstable against one.", "Through its 12 O, Sr1 shares faces with 2 Bi, 6 Ta and 2 Si, edges with 2 Bi, and corners with 4 Sr and 1 Bi. Through their 11 O, Sr2 and Sr3 each share faces with 4 Sr and 6 Ta, edges with 2 Ta, and corners with 4 Sr. Through its 6 to 9 O, each Bi shares faces with 0 to 2 Sr, 0 to 2 Ta and 0 to 1 Si, edges with 0 to 2 Sr, 0 to 6 Bi, 0 to 3 Ta and 0 to 1 Si, and corners with 0 to 1 Sr, 1 to 3 Bi, 1 to 2 Ta and 0 to 1 Si. Through its 6 O, each Ta shares faces with 2 to 4 Sr and 0 to 1 Bi, edges with 0 to 2 Sr and 0 to 2 Bi, and corners with 2 to 3 Bi, 1 to 5 Ta (Ta–O–Ta 152 to 172°) and 0 to 4 Si. Through its 6 O, Si shares faces with 2 Sr and 1 Bi, edges with 2 Bi, and corners with 1 Bi and 5 Ta.", "The formation energy is relative to fcc Sr (ferromagnetic in r²SCAN, unlike the real metal; the moments lower that metal by about 8 meV per Sr atom), rhombohedral Bi, bcc Ta, diamond Si and O₂ molecules.", "Learned potentials relaxed some other structures of this formula and put them higher, and DFT didn't calculate them, so one may still be lower.", "No moments survive from a start with parallel spins.", "Whether the band gap is direct is left open, since the calculated cell is nearly 2 copies of a smaller one, whose bands it folds together.", "Without spin–orbit coupling, a wide gap in r²SCAN of an oxide of Bi is typically within about 10% of the measured edge of absorption."]}, "run_times": {"relaxation_and_ground_state": ["The learned potential PET-MAD, first guess at the structure, which DFT may not use (56 atoms): 34 s on 4 vCPUs (Intel Xeon).", "r²SCAN single point, 3 runs (56 atoms): from 13 s (12 k-points) to 45 s (16 k-points, spin-polarised) on 16 vCPUs, summing to 85 s.", "r²SCAN relaxation, 3 runs (56 atoms): from 81 s (12 k-points, 11 steps) to 2.8 min (18 k-points, 11 steps) on 16 vCPUs (Intel Xeon), summing to 5.7 min.", "r²SCAN single point with band energies, 2 runs (56 atoms, 18 k-points): 66 s (bands at 28 k-points) and 87 s (bands at 58 k-points) on 16 vCPUs (Intel Xeon).", "r²SCAN+SOC single point with band energies (56 atoms, 12 k-points, bands at 14 k-points): 2.7 min on 16 vCPUs (Intel Xeon).", "Together these used 3.4 vCPU-hours."]}}